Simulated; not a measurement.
{"material": "amorphous SiO₂/largely crystalline HfO₂ with an oxide layer of 75% La and 25% Hg", "family": "dipole layers between amorphous silica and largely crystalline hafnia", "design": {"dopant": "La", "codopant": "Hg", "share": 25}, "added_cations_1e14_per_cm2": {"Hg": 1.81, "La": 5.44}, "method": "Learned potentials made this structure. NEP89 quenched the two films, and PET-MAD relaxed them, and then, with every mass set to 25 u, melted the middle of the stack at 5000 K, held it at 3200 K for 4.5 ps, cooled it to 1400 K in 9 ps and then to 100 K, and relaxed it. r²SCAN at 500 eV (PAW, Γ point, dipole correction) then relaxed it for up to 12 steps, towards 0.12 eV/Å. Atoms tagged 0 stayed where the potentials put them, and those tagged 2 moved as one body. The undoped stacks' and crystalline oxides' values were calculated beforehand in the DFT code, with the same PAW files. A threshold shift is the vacuum step of a blank, which is the same stack with a layer of HfO₂, less this stack's.", "check_against_measurements": "This method missed its check: for six elements, differences between mean shifts were 0.32 V off, where 0.25 was allowed and predicting no change gives 0.44. That supports a large change's direction, and not its size. The other quantities are unchecked. No measured shift was compared for Hg.", "limits": "There is no silicon channel, gate metal or fixed charge, and the layer was put at the interface by hand. The potentials have no explicit long-range electrostatics. PET-MAD's energies favour large dipoles more than r²SCAN's do, so it probably exaggerates differences between layers. The slab's free faces can set its gap. The melt's height is fixed by an assumed volume for each oxide, which the added thickness mostly repeats.", "note": "This is one small glass. Its step scatters from glass to glass by 0.6 to 1.2 V, depending on the layer, so only the mean of many is a prediction. A state's shares are as the DFT code divides it among the atoms, and another division would give other shares.", "zero_of_the_shifts": "The blank only adds HfO₂ to HfO₂, which should shift nothing, yet its vacuum step lies 0.26 ± 0.05 V from that of the stack with no layer, for an unknown cause. So the zero of these shifts is unsure by about that much, and those from the blank were mostly more negative than the measured ones.", "threshold_shift_of_all_cells_V": {"mean": -0.756, "standard_error": 0.068, "cells": 102, "mean_from_the_stack_with_no_layer": -0.483}, "r2SCAN": {"vacuum_step_hafnia_less_silica_eV": -0.392, "slab_gap_eV": 1.206, "highest_filled_state_shares": {"Si": 0.0, "O": 0.95, "Hf": 0.02, "Hg": 0.0, "La": 0.03}, "lowest_empty_state_shares": {"Si": 0.03, "O": 0.42, "Hf": 0.0, "Hg": 0.54, "La": 0.0}, "threshold_shift_V": -0.875, "largest_force_left_eV_per_angstrom": 0.149, "dopants": {"Hg": {"effective_coordination_number": 3.44, "oxygen_bond_angstrom": 2.231, "share_of_its_oxygens_on_Si": 1.0, "share_of_its_oxygens_on_Hf": 0.0}, "La": {"effective_coordination_number": 5.17, "oxygen_bond_angstrom": 2.402, "share_of_its_oxygens_on_Si": 0.48, "share_of_its_oxygens_on_Hf": 0.57}}, "Si_O_Si_bridges": 41, "oxygens_on_one_Si": 14, "O_O_bonds": 0}, "structure_from_the_learned_potentials": {"cell_angstrom": [10.5, 10.5, 29.0], "elements": "Si O Si O O O O O O Si O O Si O O O Si O O O Si O O O Si O O O O O Si O Si Si Si Si Si Si O O O O O Si Si O O O Si O O Si O Si Si O O Si O Si O O O O Si O O O O O Si O O O O Hf O O O O Hf O O Hf O Hf Hf O O O O O Hf O Hf O Hf O Hf Hf Hf O Hf O Hf O Hf O Hf O O Hf O O Hf O Hf O O O O O O Hf Hf Hf Hf O O O O Hf O O O O O O O O O Hf O O Hg La O O La La O O O O La O La O O O Hg La O", "tags": "1101011001111011100000001111101011110001110010010010100110011011100100011222211212221212111121121112121222112221121122111211122112222222111122121111111111111111111", "positions_angstrom": [[0.217, 0.792, 12.56], [9.274, 1.646, 12.544], [9.562, 9.841, 6.31], [7.917, 6.646, 10.148], [8.583, 8.67, 5.702], [1.37, 1.764, 11.968], [5.333, 4.822, 11.868], [3.155, 3.699, 7.865], [9.185, 4.072, 5.605], [3.795, 5.09, 11.272], [2.851, 0.115, 10.112], [0.025, 10.129, 11.47], [7.712, 8.108, 9.497], [2.905, 9.26, 7.598], [3.54, 8.381, 10.23], [4.973, 10.112, 11.848], [2.574, 9.243, 9.201], [1.441, 1.63, 7.301], [7.373, 2.01, 5.784], [2.531, 6.176, 7.315], [7.741, 3.559, 6.236], [5.068, 5.57, 7.595], [2.299, 7.861, 5.374], [6.284, 1.317, 8.056], [3.52, 9.658, 11.322], [1.197, 3.123, 9.631], [9.021, 9.042, 9.623], [7.96, 4.475, 11.65], [6.487, 8.805, 10.265], [8.574, 0.166, 7.327], [6.352, 9.266, 11.811], [7.752, 3.458, 7.892], [0.826, 4.726, 13.766], [7.034, 2.431, 9.002], [6.531, 3.796, 11.442], [7.879, 1.39, 11.734], [7.122, 0.737, 6.8], [2.515, 6.272, 5.697], [0.587, 4.054, 7.32], [2.277, 4.544, 14.496], [7.518, 10.362, 12.117], [3.627, 5.54, 9.719], [2.121, 0.061, 5.396], [1.067, 1.28, 5.732], [2.132, 7.33, 16.644], [4.037, 5.784, 5.22], [10.129, 0.573, 5.397], [1.06, 8.749, 9.443], [3.575, 5.255, 8.149], [0.416, 9.106, 6.822], [6.666, 2.364, 12.247], [7.108, 8.424, 6.401], [0.521, 0.383, 14.073], [5.492, 5.781, 6.034], [1.964, 9.177, 6.272], [3.155, 7.18, 15.431], [0.277, 6.285, 13.772], [1.657, 3.068, 8.037], [7.347, 8.009, 7.96], [1.575, 3.176, 11.254], [6.105, 3.399, 9.893], [6.373, 9.893, 6.241], [3.263, 6.198, 12.264], [3.119, 3.615, 11.356], [10.348, 8.843, 10.517], [0.985, 2.749, 5.023], [1.237, 5.369, 5.149], [8.009, 1.691, 10.101], [6.233, 7.219, 5.768], [6.572, 4.59, 5.708], [0.334, 4.105, 5.72], [1.026, 6.11, 16.646], [4.081, 9.402, 17.023], [2.292, 8.162, 22.157], [0.529, 3.228, 23.972], [4.04, 7.048, 22.444], [5.786, 5.641, 21.958], [0.608, 1.555, 20.35], [10.399, 3.92, 14.837], [7.545, 0.421, 23.909], [5.528, 3.032, 16.217], [4.036, 3.232, 23.97], [0.535, 0.419, 23.915], [4.034, 1.797, 22.445], [4.112, 4.412, 19.848], [0.54, 7.045, 22.45], [9.096, 5.677, 19.603], [7.532, 3.231, 23.968], [5.756, 6.688, 18.275], [5.428, 1.984, 18.329], [1.124, 2.13, 16.341], [7.524, 4.225, 20.094], [9.283, 4.381, 23.545], [6.423, 4.325, 17.788], [5.915, 5.438, 19.836], [2.279, 0.385, 21.96], [9.591, 0.439, 19.808], [3.894, 1.64, 20.392], [7.823, 2.888, 18.499], [2.282, 4.38, 23.545], [2.175, 0.074, 19.891], [5.784, 2.912, 22.15], [4.592, 8.285, 18.564], [4.033, 5.672, 23.912], [0.53, 1.794, 22.443], [4.047, 8.48, 23.972], [5.628, 0.563, 19.802], [9.384, 4.068, 18.397], [5.786, 4.382, 23.539], [7.54, 8.481, 23.97], [5.791, 8.165, 22.149], [6.92, 6.06, 16.583], [2.792, 7.161, 18.167], [9.284, 5.641, 21.964], [2.407, 5.791, 19.736], [3.582, 3.465, 16.784], [9.294, 9.633, 23.541], [9.294, 8.162, 22.157], [2.542, 1.068, 18.251], [8.549, 6.603, 17.836], [3.984, 9.631, 19.96], [0.545, 8.478, 23.977], [9.167, 1.293, 18.13], [1.556, 4.06, 16.362], [3.461, 2.847, 18.725], [7.536, 1.797, 22.439], [5.793, 9.63, 23.54], [7.51, 6.772, 20.371], [0.502, 6.403, 20.162], [5.788, 0.388, 21.958], [7.532, 5.673, 23.917], [7.54, 7.048, 22.444], [4.037, 0.421, 23.914], [2.282, 2.909, 22.16], [9.289, 0.388, 21.954], [2.277, 5.636, 21.962], [6.267, 9.609, 18.631], [8.589, 9.864, 15.84], [4.098, 6.915, 20.327], [0.478, 9.572, 19.522], [0.534, 5.67, 23.922], [2.292, 9.63, 23.546], [7.538, 1.401, 20.199], [9.283, 2.915, 22.152], [9.36, 5.14, 9.445], [9.517, 1.567, 15.6], [0.72, 4.259, 12.16], [7.396, 2.28, 16.45], [4.764, 6.554, 14.061], [8.492, 6.456, 12.667], [6.476, 8.016, 12.81], [8.216, 6.386, 15.031], [1.336, 8.743, 16.462], [5.823, 4.778, 15.25], [9.659, 7.829, 16.138], [2.711, 9.414, 12.696], [6.318, 10.018, 16.184], [10.208, 7.55, 11.449], [4.855, 1.286, 15.454], [1.892, 4.213, 18.562], [1.544, 7.768, 13.038], [2.606, 0.323, 15.869], [6.023, 7.68, 15.875]]}, "structure_after_r2SCAN": {"cell_angstrom": [10.5, 10.5, 29.0], "elements": "Si O Si O O O O O O Si O O Si O O O Si O O O Si O O O Si O O O O O Si O Si Si Si Si Si Si O O O O O Si Si O O O Si O O Si O Si Si O O Si O Si O O O O Si O O O O O Si O O O O Hf O O O O Hf O O Hf O Hf Hf O O O O O Hf O Hf O Hf O Hf Hf Hf O Hf O Hf O Hf O Hf O O Hf O O Hf O Hf O O O O O O Hf Hf Hf Hf O O O O Hf O O O O O O O O O Hf O O Hg La O O La La O O O O La O La O O O Hg La O", "tags": "1101011001111011100000001111101011110001110010010010100110011011100100011222211212221212111121121112121222112221121122111211122112222222111122121111111111111111111", "positions_angstrom": [[0.134, 0.777, 12.524], [9.242, 1.685, 12.44], [9.562, 9.841, 6.31], [7.82, 6.707, 10.208], [8.583, 8.67, 5.702], [1.336, 1.721, 11.97], [5.249, 4.856, 11.847], [3.155, 3.699, 7.865], [9.185, 4.072, 5.605], [3.708, 5.07, 11.26], [2.755, 0.159, 10.106], [-0.013, 10.044, 11.502], [7.648, 8.138, 9.505], [2.905, 9.26, 7.598], [3.494, 8.435, 10.233], [4.89, 10.264, 11.761], [2.542, 9.284, 9.188], [1.441, 1.63, 7.301], [7.373, 2.01, 5.784], [2.531, 6.176, 7.315], [7.741, 3.559, 6.236], [5.068, 5.57, 7.595], [2.299, 7.861, 5.374], [6.284, 1.317, 8.056], [3.443, 9.718, 11.314], [1.177, 3.034, 9.594], [8.958, 9.086, 9.615], [7.879, 4.619, 11.771], [6.418, 8.923, 10.181], [8.574, 0.166, 7.327], [6.252, 9.394, 11.715], [7.752, 3.458, 7.892], [0.52, 4.686, 13.53], [7.016, 2.471, 8.975], [6.492, 3.883, 11.435], [7.832, 1.448, 11.67], [7.122, 0.737, 6.8], [2.515, 6.272, 5.697], [0.587, 4.054, 7.32], [1.926, 4.394, 14.26], [7.452, 10.433, 12.061], [3.583, 5.534, 9.712], [2.121, 0.061, 5.396], [1.067, 1.28, 5.732], [1.734, 7.322, 16.386], [4.037, 5.784, 5.22], [10.129, 0.573, 5.397], [1.018, 8.81, 9.366], [3.575, 5.255, 8.149], [0.416, 9.106, 6.822], [6.656, 2.441, 12.218], [7.108, 8.424, 6.401], [0.342, 0.4, 14.048], [5.492, 5.781, 6.034], [1.964, 9.177, 6.272], [2.82, 7.042, 15.258], [0.087, 6.255, 13.46], [1.657, 3.068, 8.037], [7.347, 8.009, 7.96], [1.549, 3.09, 11.183], [6.117, 3.462, 9.883], [6.373, 9.893, 6.241], [3.08, 6.167, 12.196], [3.064, 3.577, 11.342], [10.311, 8.845, 10.436], [0.985, 2.749, 5.023], [1.237, 5.369, 5.149], [8.004, 1.742, 10.062], [6.233, 7.219, 5.768], [6.572, 4.59, 5.708], [0.334, 4.105, 5.72], [0.576, 6.168, 16.394], [3.712, 9.474, 16.74], [1.809, 8.194, 21.942], [0.046, 3.261, 23.757], [3.558, 7.081, 22.229], [5.303, 5.674, 21.743], [0.127, 1.581, 20.124], [9.954, 3.969, 14.504], [7.062, 0.454, 23.694], [5.153, 3.211, 15.974], [3.554, 3.265, 23.755], [0.052, 0.452, 23.7], [3.551, 1.83, 22.23], [3.658, 4.466, 19.654], [0.058, 7.078, 22.235], [8.64, 5.664, 19.51], [7.049, 3.264, 23.753], [5.319, 6.763, 18.062], [5.011, 2.034, 18.119], [0.671, 2.275, 16.196], [7.02, 4.247, 19.918], [8.8, 4.413, 23.33], [5.982, 4.418, 17.586], [5.448, 5.508, 19.641], [1.796, 0.417, 21.745], [9.094, 0.492, 19.601], [3.409, 1.687, 20.165], [7.351, 2.941, 18.32], [1.8, 4.413, 23.33], [1.691, 0.15, 19.65], [5.301, 2.945, 21.935], [4.145, 8.356, 18.309], [3.55, 5.704, 23.696], [0.048, 1.827, 22.228], [3.564, 8.513, 23.757], [5.155, 0.611, 19.602], [8.914, 4.116, 18.232], [5.303, 4.414, 23.324], [7.057, 8.513, 23.755], [5.308, 8.197, 21.934], [6.615, 6.202, 16.502], [2.35, 7.215, 17.931], [8.801, 5.673, 21.75], [1.964, 5.851, 19.528], [3.2, 3.572, 16.568], [8.811, 9.666, 23.326], [8.811, 8.195, 21.942], [2.118, 1.141, 18.026], [8.131, 6.706, 17.836], [3.487, 9.692, 19.681], [0.062, 8.51, 23.762], [8.675, 1.342, 17.922], [1.188, 4.15, 16.184], [3.058, 2.916, 18.512], [7.053, 1.829, 22.224], [5.31, 9.663, 23.325], [7.027, 6.811, 20.182], [0.052, 6.454, 19.958], [5.305, 0.421, 21.743], [7.049, 5.706, 23.702], [7.057, 7.08, 22.23], [3.554, 0.454, 23.699], [1.799, 2.941, 21.945], [8.806, 0.42, 21.739], [1.794, 5.669, 21.747], [5.834, 9.663, 18.444], [8.216, 10.033, 15.651], [3.639, 6.972, 20.098], [-0.02, 9.656, 19.136], [0.052, 5.702, 23.707], [1.809, 9.663, 23.331], [7.064, 1.443, 19.992], [8.8, 2.948, 21.937], [9.566, 5.42, 10.319], [9.117, 1.73, 15.392], [0.531, 4.212, 11.873], [6.975, 2.386, 16.233], [4.558, 6.754, 13.941], [8.257, 6.673, 12.945], [6.302, 8.152, 12.726], [8.114, 6.682, 15.134], [1.032, 8.77, 16.145], [5.65, 4.954, 15.025], [9.291, 8.236, 16.522], [2.71, 9.372, 12.71], [5.93, 10.226, 16.033], [10.216, 7.462, 11.249], [4.488, 1.456, 15.219], [1.48, 4.279, 18.331], [1.427, 7.774, 12.988], [2.269, 0.486, 15.665], [5.764, 7.812, 15.712]]}, "run_times": ["melt and quench of 2 cells with the learned potential PET-MAD, 64 runs (163 atoms): 2,840 to 6,545 s each on 4 vCPUs (AMD EPYC, Intel Xeon).", "r²SCAN relaxation, 112 runs (163 atoms): 130 to 1,193 s each on 16 vCPUs (AMD EPYC, Intel Xeon).", "HSE06 single point, 4 runs (163 atoms): 837 to 1,008 s each on 16 vCPUs (Intel Xeon)."]}